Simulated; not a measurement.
{"series": "Binding of C₂O₄²⁻, to give Fe(III) with n × oxalate, at a net charge of +3 − 2n", "what_changes": "the number of ligands, n", "about": "These values are gathered from the members' own records, and the series may have further members that aren't given here. A pair of members is compared in the methods that have both. The methods disagree on it if two put it in opposite orders, each by more than any stated margin, and it's otherwise too close to tell if one is within that margin. Signs are counted likewise. A percentage is null where the mean size is within the margin. Agreement between methods doesn't show that they're right.", "quantities": [{"quantity": "log₁₀ K of binding, with 12 outer waters", "methods_and_checks": ["Single points in def2-TZVPD and SMD water, with any CCSD(T) in a local approximation (DLPNO) and near its basis limit, on B3LYP-D4's structures and vibrations of the lowest forms that a learned potential proposed, at 25 °C. Any CCSD(T) has ωB97M-V's outer waters. All methods share their arrangements, which scatter by about 6 kJ/mol a solute, so small differences between members may be chance. Against 553 binding constants that were measured, or follow from measured constants, ωB97M-V's values with 12 outer waters were 2.5 powers of ten off on average (50% of their mean size), with a mean error of +1.8. The other methods' average misses were: PBE0-D3(BJ) 3.3, r²SCAN-D4 2.9, CCSD(T) 2.5 (on 131). Between like-charged cases that differ only in the ion or the ligand, the 2741 changes were off by 67% of their measured mean size, and 92% of the 1754 of a power of ten or more had the right sign. Within one oxidation state, the 2708 changes were off by 67% of their measured mean size, and 92% of the 1736 of a power of ten or more had the right sign. The check of ωB97M-V, whose marks were 2 powers of ten, 50% and 85%, was missed."], "members": [{"member": "n = 1", "note": "[Fe(H₂O)₆]³⁺ + C₂O₄²⁻ ⇌ [Fe(C₂O₄)(H₂O)₄]⁺ + 2 H₂O.", "ωB97M-V": 10.0, "PBE0-D3(BJ)": 11.2, "r²SCAN-D4": 11.6}, {"member": "n = 2", "note": "[Fe(C₂O₄)(H₂O)₄]⁺ + C₂O₄²⁻ ⇌ [Fe(C₂O₄)₂(H₂O)₂]⁻ + 2 H₂O.", "ωB97M-V": 9.1, "PBE0-D3(BJ)": 9.7, "r²SCAN-D4": 8.7}, {"member": "n = 3", "note": "[Fe(C₂O₄)₂(H₂O)₂]⁻ + C₂O₄²⁻ ⇌ [Fe(C₂O₄)₃]³⁻ + 2 H₂O.", "ωB97M-V": 4.7, "PBE0-D3(BJ)": 4.1, "r²SCAN-D4": 2.9}], "agreement": {"margin": 0.5, "all methods": {"on_each_member's_sign": {"agree": 3, "disagree": 0}, "on_each_pair's_order": {"agree": 3, "disagree": 0}}, "PBE0-D3(BJ) against ωB97M-V": {"on_each_member's_sign": {"agree": 3, "disagree": 0}, "on_each_pair's_order": {"agree": 3, "disagree": 0}, "mean_difference": 0.4, "mean_absolute_difference_as_percent_of_the_mean_size": 10.1, "mean_absolute_difference_in_changes_between_members_as_percent_of_their_mean_size": 34.0}, "r²SCAN-D4 against ωB97M-V": {"on_each_member's_sign": {"agree": 3, "disagree": 0}, "on_each_pair's_order": {"agree": 3, "disagree": 0}, "mean_difference": -0.2, "mean_absolute_difference_as_percent_of_the_mean_size": 16.0, "mean_absolute_difference_in_changes_between_members_as_percent_of_their_mean_size": 64.2}}}, {"quantity": "log₁₀ K of binding, with no outer waters", "methods_and_checks": ["Single points in def2-TZVPD and SMD water, with any CCSD(T) in a local approximation (DLPNO) and near its basis limit, on B3LYP-D4's structures and vibrations of the lowest forms that a learned potential proposed, at 25 °C. Each species' form was chosen by ωB97M-V, allowing for outer waters, and so needn't be its lowest without them, or in another method. Against 553 binding constants that were measured, or follow from measured constants, ωB97M-V's values with no outer waters were 9.3 powers of ten off on average (185% of their mean size), with a mean error of +9.3. The other methods' average misses were: PBE0-D3(BJ) 10.0, r²SCAN-D4 10.1, LC-ωPBE-D3(BJ) 10.4, CCSD(T) 9.1 (on 188). Between like-charged cases that differ only in the ion or the ligand, the 2741 changes were off by 121% of their measured mean size, and 93% of the 1754 of a power of ten or more had the right sign. Within one oxidation state, the 2708 changes were off by 120% of their measured mean size, and 93% of the 1736 of a power of ten or more had the right sign. The check of ωB97M-V, whose marks were 2 powers of ten, 50% and 85%, was missed."], "members": [{"member": "n = 1", "note": "[Fe(H₂O)₆]³⁺ + C₂O₄²⁻ ⇌ [Fe(C₂O₄)(H₂O)₄]⁺ + 2 H₂O.", "ωB97M-V": 26.3, "PBE0-D3(BJ)": 26.9, "r²SCAN-D4": 28.5, "LC-ωPBE-D3(BJ)": 26.8}, {"member": "n = 2", "note": "[Fe(C₂O₄)(H₂O)₄]⁺ + C₂O₄²⁻ ⇌ [Fe(C₂O₄)₂(H₂O)₂]⁻ + 2 H₂O.", "ωB97M-V": 20.5, "PBE0-D3(BJ)": 20.4, "r²SCAN-D4": 21.0, "LC-ωPBE-D3(BJ)": 20.8}, {"member": "n = 3", "note": "[Fe(C₂O₄)₂(H₂O)₂]⁻ + C₂O₄²⁻ ⇌ [Fe(C₂O₄)₃]³⁻ + 2 H₂O.", "ωB97M-V": 14.9, "PBE0-D3(BJ)": 14.5, "r²SCAN-D4": 14.7, "LC-ωPBE-D3(BJ)": 15.0}], "agreement": {"margin": 0.5, "all methods": {"on_each_member's_sign": {"agree": 3, "disagree": 0}, "on_each_pair's_order": {"agree": 3, "disagree": 0}}, "PBE0-D3(BJ) against ωB97M-V": {"on_each_member's_sign": {"agree": 3, "disagree": 0}, "on_each_pair's_order": {"agree": 3, "disagree": 0}, "mean_difference": 0.0333, "mean_absolute_difference_as_percent_of_the_mean_size": 1.8, "mean_absolute_difference_in_changes_between_members_as_percent_of_their_mean_size": 8.8}, "r²SCAN-D4 against ωB97M-V": {"on_each_member's_sign": {"agree": 3, "disagree": 0}, "on_each_pair's_order": {"agree": 3, "disagree": 0}, "mean_difference": 0.833, "mean_absolute_difference_as_percent_of_the_mean_size": 4.7, "mean_absolute_difference_in_changes_between_members_as_percent_of_their_mean_size": 21.1}, "LC-ωPBE-D3(BJ) against ωB97M-V": {"on_each_member's_sign": {"agree": 3, "disagree": 0}, "on_each_pair's_order": {"agree": 3, "disagree": 0}, "mean_difference": 0.3, "mean_absolute_difference_as_percent_of_the_mean_size": 1.5, "mean_absolute_difference_in_changes_between_members_as_percent_of_their_mean_size": 3.5}}}, {"quantity": "the product's shortest bond from the centre to that ligand, in Å", "methods_and_checks": ["B3LYP-D4 in C-PCM water, with no outer waters. Each species' form was chosen by ωB97M-V, allowing for outer waters, and so needn't be its lowest without them, or in another method."], "members": [{"member": "n = 1", "note": "In [Fe(C₂O₄)(H₂O)₄]⁺.", "B3LYP-D4": 1.952}, {"member": "n = 2", "note": "In [Fe(C₂O₄)₂(H₂O)₂]⁻.", "B3LYP-D4": 1.991}, {"member": "n = 3", "note": "In [Fe(C₂O₄)₃]³⁻.", "B3LYP-D4": 2.034}]}]}